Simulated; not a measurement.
{"step": "MoOCl4* + SiI3* → MoOCl3* + SiClI3*", "face": "tetragonal MoSi₂(112)", "about": "Part of a network of reactions for the thermal atomic layer deposition of MoSi2 on itself. The slab was cut from the crystal at rev-vdW-DF2's lattice (a = 3.215, c = 7.867 Å), and is 8.3 Å thick, with its lowest 57% of atoms held and Si outermost. In rev-vdW-DF2 it had the lowest surface energy of 19 endings of 9 low-index faces that aren't polar, each in its smallest cell, at chemical potentials midway between those of the film's equilibria with its two neighbouring solids. In rev-vdW-DF2's tests of this slab with Cl, CO and an adatom, a finer k-mesh than the energies' moved an energy of adsorption by up to 0.02 eV (1.8%), a wider cell (where the site was the same) by 0.03 eV (2.3%), and more held layers by 0.09 eV (7.4%), where the percentages are of those energies' mean size. Its outer atoms shift off their symmetric places, in patterns that lie within 0.02 eV a cell of one another. The film is taken to be this form of the crystal, though it may grow in another, or be amorphous.", "method": "Plane-wave PAW DFT in our DFT code. rev-vdW-DF2 made the structures and vibrations, from starts that learned potentials proposed, and r²SCAN+rVV10, optB88-vdW and RPBE are single points on those structures. optB88-vdW is close kin to rev-vdW-DF2, so their agreement shows little, and RPBE has no dispersion, so it binds large fragments too weakly. A star marks what is adsorbed. Each fragment is alone in its cell on a clean face, where a film that grows is crowded and rough. Energies are electronic, with no zero-point energy unless they say so. The slab is Mo32Si80, with its lowest 64 atoms held, in a cell of 1.65 nm² by 27.5 Å, with a dipole correction. Its k-mesh is 2×2 shifted for structures and 2×2 shifted for energies, which are extrapolated from a Gaussian smearing of 0.2 eV. Each energy had a search for lower electronic states. rev-vdW-DF2's also tested for a magnet, and the other methods have spin only where it found one. Wavenumbers are with the slab held still, so by the reduced mass the stretch of a bond to one of its atoms is too low, by up to about half where that atom is much the lighter. Reactants and products are each at their lowest found, and apart, from runs that aren't among those timed here. For a metal complex that any cycle doses, a whole silane, H2, O2, O3 and N2O, that is only among the forms in which it lands from the gas. Atoms count as bonded within 1.22 times the sum of their covalent radii plus 0.1 Å, and hollows of different stacking aren't told apart.", "search": "The learned potential PET-MAD began 18 scans and 40 guesses with the bonds half made, and refined the lowest, which it also tried at 24 other places. Another learned potential climbed from 32 copies of the lowest tops. DFT tried 2 of the lowest paths, and a lower one may exist. Moves between sites and conformers are taken to be faster than the step. One calculator jumped between all these structures, which is the likely cause of any warning on its trajectory's energy.", "known_errors": ["Against 15 barriers of small molecules on Ru, Rh, Ir and NiAl, derived from measurements (three are those of functionals that match molecular beams, one of them RPBE), the mean absolute error was 0.41 eV (46% of the mean size) in rev-vdW-DF2, 0.50 (55%) in r²SCAN+rVV10, 0.35 (39%) in optB88-vdW and 0.16 (18%) in RPBE. On average rev-vdW-DF2 put the 7 from the gas 0.56 eV (77%) too low, the 5 splittings on the surface 0.29 eV (31%) too low and the 3 recombinations 0.28 eV (22%) too high. In rev-vdW-DF2, 29 differences between them of over 0.2 eV (0.87 on average) were 58% off, and 86% had the right sign. So rev-vdW-DF2 missed our pass mark (0.2 eV and 25%, with differences under 50% off and 85% right in sign). RPBE met it. Trends between faces are barely tested. No measured case had a halogen, a precursor or a large ligand, or was on Mo or a silicide.", "In all 26 whole reactions that were checked against tabulated enthalpies (of metal halides, carbonyls and RuO₄), all four methods put the way from the gaseous precursor to the film too far uphill, by a mean 1.6 to 1.9 eV a molecule (47% to 57% of the mean size). Their spread doesn't show this error, and how it's shared among the steps is unknown.", "A random 162 steps were searched again on PET-MAD alone, about three times as hard and from another seed. In rev-vdW-DF2 its top was over 0.1 eV lower (about 14% of a typical barrier) in 24, and that much higher in 11. Only 10 of the lower ones were converged saddles that lead to the products, and those were at most 0.5 eV lower.", "As a test of the program alone, VASP made r²SCAN+rVV10 single points on the same structures for 1099 steps of smaller fragments without spin. Its barriers differed from our DFT code's by a mean 0.004 eV (0.6% of their mean size), and by at most 0.03."], "outcome": "The top is a saddle that was converged on DFT's forces, with a negative curvature along its mode. DFT relaxations from its two sides gave the structures before and after it. Those could stop at 0.05 eV/Å, so either may be a shelf and no true minimum.", "top_above_the_reactants_eV": {"r²SCAN+rVV10": 1.85, "optB88-vdW": 1.54, "RPBE": 1.75}, "reaction_energy_eV": {"r²SCAN+rVV10": -0.91, "optB88-vdW": -0.89, "RPBE": -0.52, "signs": "agree"}, "rates": {"about": "By transition-state theory, at kT/h over the highest in free energy of the top and the two sides, with no tunnelling, diffusion or count of equivalent paths. Where two fragments meet, a constant is per site, and is to be multiplied by both coverages. The adsorbate's atoms vibrate harmonically on a rigid slab, with imaginary modes and those under 50 cm⁻¹ raised to that, which understates the entropy of what is loosely bound.", "°C": [200, 300, 400], "forward": {"rev-vdW-DF2_zero_point_change_to_the_top_eV": -0.02, "rev-vdW-DF2_prefactor_over_the_top_at_300_°C_per_s": "2.3e+12", "log10_rate_constant_per_s": {"rev-vdW-DF2": [-4.4, -1.5, 0.6], "r²SCAN+rVV10": [-7.1, -3.7, -1.3], "optB88-vdW": [-3.9, -1.0, 1.0], "RPBE": [-6.1, -2.9, -0.6], "range": [3.2, 2.7, 2.3], "range_without_RPBE": [3.2, 2.7, 2.3]}}, "backward": {"rev-vdW-DF2_zero_point_change_to_the_top_eV": 0.01, "rev-vdW-DF2_prefactor_over_the_top_at_300_°C_per_s": "1.0e+12", "log10_rate_constant_per_s": {"rev-vdW-DF2": [-15.8, -11.0, -7.6], "r²SCAN+rVV10": [-17.5, -12.3, -8.7], "optB88-vdW": [-14.0, -9.5, -6.3], "RPBE": [-12.2, -8.0, -5.1], "range": [5.3, 4.3, 3.6], "range_without_RPBE": [3.5, 2.8, 2.4]}}}, "in_rev-vdW-DF2": {"apart": {"MoOCl4*": "Mo to 1 Mo and 1 Si; Cl to 1 Si (×3)", "SiI3*": "Si to 1 Si", "MoOCl3*": "Mo to 2 Mo and 5 Si; Cl to 1 Si (×2); O to 1 Mo and 1 Si", "SiClI3*": "I to 1 Si (×3)"}, "along_the_path": {"before": {"eV_against_the_top_on_the_structures_mesh": -0.46, "parting_Mo1–Cl2_Å": 2.41, "forming_Cl2–Si8_Å": 3.07, "bonded": "Mo to 3 Si; Cl to 1 Si (×3); O to 1 Si; I to 1 Si (×2)"}, "top": {"eV_against_the_top_on_the_structures_mesh": 0.0, "parting_Mo1–Cl2_Å": 2.49, "forming_Cl2–Si8_Å": 2.36, "bonded": "Mo to 2 Si; Cl to 1 Si (×2); O to 1 Si; I to 1 Si"}, "after": {"eV_against_the_top_on_the_structures_mesh": -0.62, "parting_Mo1–Cl2_Å": 6.92, "forming_Cl2–Si8_Å": 2.06, "bonded": "Mo to 3 Si; Cl to 1 Si (×2); O to 1 Si"}}, "at_the_top": {"bonds_to_the_slab_Å": {"Mo1–Si(s)": [2.67, 2.73], "Cl4–Si(s)": [2.22], "Cl5–Si(s)": [2.28], "O6–Si(s)": [1.7], "I9–Si(s)": [2.88]}, "own_bonds_Å": {"Mo1–Cl2": 2.49, "Mo1–Cl3": 2.35, "Mo1–Cl4": 2.5, "Mo1–Cl5": 2.46, "Mo1–O6": 1.87, "Cl2–Si8": 2.36, "I7–Si8": 2.53, "Si8–I9": 2.62, "Si8–I10": 2.48}, "bader_charge_e": -1.87, "bader_charges_e": {"Mo1": 1.52, "Cl2": -0.59, "Cl3": -0.51, "Cl4": -0.64, "Cl5": -0.61, "O6": -1.26, "I7": -0.35, "Si8": 1.18, "I9": -0.28, "I10": -0.33}, "work_function_eV": {"clean": 4.59, "with_it": 5.06}, "moment_of_the_cell_μB": 0.51, "largest_move_of_a_slab_atom_Å": 0.9, "wavenumbers_cm-1": "44i 12 17 28 36 40 45 56 59 64 77 79 86 105 121 122 135 160 187 215 233 253 258 265 292 301 342 364 433 623", "structure_Å": "Mo1 0.00 0.00 2.05; Cl2 1.74 1.77 2.21; Cl3 -0.06 -0.07 4.39; Cl4 1.87 -1.64 2.25; Cl5 -1.78 1.68 2.34; O6 -1.11 -1.43 1.58; I7 3.71 4.87 3.09; Si8 3.38 2.46 3.76; I9 5.52 1.22 2.86; I10 3.39 2.14 6.22; Si(s) 1.11 0.68 -0.35; Si(s) -1.31 1.33 0.14; Si(s) 1.97 -1.89 0.05; Si(s) -1.68 -2.02 0.09; Si(s) 5.13 1.29 0.01"}}, "notes": ["SiClI3* is taken as it lands from the gas, with no full bond from its Si to the slab. A form with one may be much lower, and may be the one in which it lands on another face.", "Whatever has over nine atoms other than H is in a wider cell than the rest. Each energy is taken against its own cell's clean slab."], "doubts": ["Some of these results are doubtful; see the notes after them."], "notes_on_the_results": {"doubts": ["MoOCl4* moves distant atoms of the slab by up to 0.46 Å, so its energy may include a change of the face itself.", "The top moves an atom of the slab by 0.9 Å, so it doesn't simply lie on the face as that was cut."]}, "run_times": ["a search for a fragment's poses with the learned potential PET-MAD (118 atoms): 1,463 s on 16 vCPUs (AMD EPYC).", "a search for a step's saddles with the learned potential PET-MAD (122 atoms): 3,923 s on 16 vCPUs (Intel Xeon).", "rev-vdW-DF2 search for a saddle and its ends in our DFT code, with the learned potential PET-MAD choosing the steps (122 atoms): 3,542 s on 16 vCPUs (AMD EPYC).", "rev-vdW-DF2 relaxation of a slab in our DFT code (112 atoms): 64 s on 16 vCPUs (AMD EPYC).", "rev-vdW-DF2 single point on a slab in our DFT code, with a search for lower electronic states, 3 runs (112 to 122 atoms): 41 to 309 s each on 16 vCPUs (AMD EPYC).", "r²SCAN+rVV10 single point on a slab in our DFT code, with a search for lower electronic states, 2 runs (112 to 122 atoms): 120 to 382 s each on 16 vCPUs (AMD EPYC, Intel Xeon).", "optB88-vdW single point on a slab in our DFT code, with a search for lower electronic states, 2 runs (112 to 122 atoms): 40 to 190 s each on 16 vCPUs (AMD EPYC).", "RPBE single point on a slab in our DFT code, with a search for lower electronic states, 2 runs (112 to 122 atoms): 36 to 387 s each on 16 vCPUs (AMD EPYC, Intel Xeon).", "searches for saddles and their ends with a learned potential, and not DFT (122 atoms): 29 s on one shared H100.", "rev-vdW-DF2 force constants of an adsorbate by finite differences in our DFT code, 2 runs (122 atoms): 521 to 575 s each on 16 vCPUs (AMD EPYC)."]}